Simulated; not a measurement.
{"formula": "Cs3Nb2S11", "space_group": "P2_1/c", "property": "Bader charges", "method": {"name": "r²SCAN+rVV10, with Bader's analysis of the density", "program": "our DFT code", "known_error": "In our tests on over 100 crystals, our DFT code's and VASP's mean charges of an element differed by 0.01 e in the median, and by about 0.3 e at most, in perchlorates, where our DFT code's match a calculation with all the electrons."}, "notes": ["Sites are numbered by element in the order of the structure's list, and are given only where an element's atoms differ by 0.05 e or more.", "A Bader charge is not an oxidation state: in a salt it's usually smaller, and in an alloy it also counts how the atoms share the space.", "Our own script averages the atoms' charges, and gives any maximum of the density on a bond between two like atoms of a non-metal or metalloid to those atoms.", "The remaining notes are on the crystal's structure and ground state.", "The gap in r²SCAN+rVV10 is typically 20 to 30% too narrow, by our tests."], "values": {"mean_charges_e": {"Cs": 0.84, "Nb": 1.94, "S": -0.58}, "charges_of_unlike_sites_e": {"S1": -0.56, "S2": -0.45, "S3": -0.51, "S4": -0.54, "S5": -0.92, "S6": -0.52, "S7": -0.89, "S8": -0.5, "S9": -0.5, "S10": -0.54, "S11": -0.46}, "mean_basin_volumes_Å3": {"Cs": 37.9, "Nb": 12.2, "S": 29.3}}, "structure": {"cell": {"a": 12.045, "b": 8.146, "c": 19.541, "beta": 103.75}, "sites": [["Cs", "4e", 0.0088, 0.1797, 0.3383], ["Cs", "4e", 0.2283, 0.1836, 0.1204], ["Cs", "4e", 0.4587, 0.1507, 0.3563], ["Nb", "4e", 0.1965, 0.7266, 0.9963], ["Nb", "4e", 0.289, 0.6369, 0.3422], ["S", "4e", 0.0018, 0.123, 0.5143], ["S", "4e", 0.0824, 0.5207, 0.4565], ["S", "4e", 0.1082, 0.7262, 0.8432], ["S", "4e", 0.2062, 0.6116, 0.7827], ["S", "4e", 0.2284, 0.0729, 0.7702], ["S", "4e", 0.2549, 0.0518, 0.4719], ["S", "4e", 0.2541, 0.745, 0.6122], ["S", "4e", 0.2535, 0.5027, 0.454], ["S", "4e", 0.3693, 0.634, 0.9624], ["S", "4e", 0.4742, 0.7101, 0.3187], ["S", "4e", 0.4837, 0.5673, 0.4081]], "relaxed_in": "r²SCAN+rVV10", "starting_structure": "a measured one from the Crystallography Open Database"}, "ground_state": {"method": "r²SCAN+rVV10", "program": "our DFT code", "energy_above_hull_meV_per_atom": 0, "magnetic_order": "none"}, "run_times": {"this_property": ["Our DFT code, r²SCAN+rVV10 single point with Bader charges (64 atoms, 24 k-points): 79 s on 16 vCPUs (AMD EPYC)."]}}